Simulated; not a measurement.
{"formula": "Cr2Se3S", "space_group": "P3m1", "property": "relaxed structure and formation energy", "method": {"name": "r²SCAN+rVV10", "program": "dft", "known_error": "On layered crystals in our tests, it missed measured formation enthalpies by 0.08 eV per atom and volumes by 1.9% on average. Its competing phases and elements may have used any of our builds. Put on one zero, their energies agreed within 0.13 meV per atom in nine of ten, but about one magnetic run in fifty ended in another state."}, "notes": ["A learned potential took the relaxation's first steps, and DFT finished it. No distortion of lower symmetry was looked for, except any that an order of spins or orbitals brings, so the crystal may be unstable against one.", "The hull is built from a list of measured and predicted phases of these elements, in the same method. Most of those were relaxed by a learned potential and then loosely by DFT, which in a few left the potential's cell as it was.", "In our tests the cohesive energies of 22 transition metals missed by 0.4 eV per atom on average, and a compound carries its elements' errors in proportion.", "A label such as Cr1 counts that element's sites, in the structure's order.", "Its gap is called direct or indirect in the zone of the magnetic cell, which is 4 times as large as the crystal's primitive cell and folds its bands.", "r²SCAN+rVV10 can choose the wrong magnetic order, or give one to a crystal that really has none."], "caution": "Some of these results are doubtful; see the notes after them.", "structure": {"cell": {"a": 3.259, "c": 12.705}, "sites": [["Cr", "1a", 0, 0, 0], ["Cr", "1a", 0, 0, 0.4841], ["Se", "1b", "1/3", "2/3", 0.1244], ["Se", "1b", "1/3", "2/3", 0.8756], ["Se", "1c", "2/3", "1/3", 0.6109], ["S", "1c", "2/3", "1/3", 0.3748]], "relaxed_in": "r²SCAN+rVV10", "before_relaxation": {"source": "a calculated one from the Open Quantum Materials Database", "space_group": "P3m1", "cell": {"a": 3.167, "c": 14.21}, "sites": [["Cr", "1a", 0, 0, 0], ["Cr", "1a", 0, 0, 0.4956], ["Se", "1b", "1/3", "2/3", 0.1115], ["Se", "1b", "1/3", "2/3", 0.8886], ["Se", "1c", "2/3", "1/3", 0.6085], ["S", "1c", "2/3", "1/3", 0.3959]]}}, "values": {"formation_energy_eV_per_atom": -0.576, "energy_above_hull_meV_per_atom": 182, "cohesive_energy_eV_per_atom": 3.69, "band_gap_eV": 0.27, "gap_is_direct": false, "least_direct_gap_eV": 0.37, "density_g_per_cm3": 5.3, "volume_Å3_per_atom": 19.48, "magnetic_order": "antiferromagnetic", "kind_of_order_is_decided_in_this_method": true, "net_moment_μB_per_formula_unit": 0.0, "dimensions_of_bonding": 2, "is_polar": true, "nearest_neighbours_Å": {"Cr–S": 2.34, "Cr–Se": 2.46}, "neighbours": {"Cr1": "6 Se at 2.46 Å [CrSe₆ trigonal prism]", "Cr2": "3 S at 2.34 Å and 3 Se at 2.48 Å [CrS₃Se₃ trigonal prism]", "Se1": "3 Cr at 2.46 Å", "Se2": "3 Cr at 2.46 Å", "Se3": "3 Cr at 2.48 Å", "S": "3 Cr at 2.34 Å"}, "shortest_distances_of_other_pairs_Å": {"Cr–Cr": 3.26}, "lowest_mixture_of_other_formulas": [{"formula": "Cr2Se3", "space_group": "R-3", "share_of_atoms": 0.556, "formation_energy_eV_per_atom": -0.834, "structure_is_from": "the Materials Project"}, {"formula": "Cr2S3", "space_group": "R-3", "share_of_atoms": 0.278, "formation_energy_eV_per_atom": -1.059, "structure_is_from": "the Materials Project"}, {"formula": "Se", "share_of_atoms": 0.167}], "energy_above_that_mixture_meV_per_atom": 182}, "notes_on_the_results": {"notes": ["Through its 6 Se, Cr1 shares edges with 6 Cr. Through its 3 Se and 3 S, Cr2 shares edges with 6 Cr.", "The strongest bonds, judged by their lengths, form layers, and the shortest contact between those is Se–S at 3.70 Å.", "The formation energy is relative to antiferromagnetic bcc Cr, trigonal Se and orthorhombic S₈.", "Another structure of this formula, one built by analogy in space group P-6m2, lies 18 meV per atom above the crystal.", "A non-collinear magnetic order, of which none was calculated, is likely to be lower.", "In its magnetic order, a distortion strains the crystal by up to 0.8% and shifts atoms by up to 0.02 Å, which is averaged out in the structure that is given.", "Calculated moments can open a gap as narrow as this crystal's in one that is really a metal, as r²SCAN's do in TaSe₂, though a real gap may also be wider."]}, "run_times": {"relaxation_and_ground_state": ["The learned potential PET-OMat, first guess at the structure, which DFT may not use (6 atoms): 10 s on 4 vCPUs (AMD EPYC).", "r²SCAN+rVV10 single point, 19 runs: from 9 s (6 atoms, 225 k-points, light settings) to 26 s (6 atoms, 576 k-points, spin-polarised, light settings) on 4 vCPUs (AMD EPYC), summing to 5.1 min.", "r²SCAN+rVV10 single point, 19 runs (light settings): from 7 s (12 atoms, 225 k-points, spin-polarised) to 72 s (24 atoms, 108 k-points, spin-polarised) on 16 vCPUs (AMD EPYC), summing to 7.7 min.", "r²SCAN+rVV10 relaxation, 18 runs: from 6 s (6 atoms, 432 k-points, 2 steps) to 3.4 min (12 atoms, 180 k-points, spin-polarised, 10 steps) on 16 vCPUs, summing to 14 min.", "r²SCAN+rVV10 relaxation (6 atoms, 225 k-points, 2 steps): 11 s on 4 vCPUs (AMD EPYC).", "r²SCAN+rVV10 relaxation, 2 runs (24 atoms, 100 k-points, spin-polarised): 28 min (11 steps) and 49 min (16 steps) on 16 vCPUs (AMD EPYC).", "r²SCAN+rVV10 single point with band energies, 3 runs (24 atoms, 256 k-points, spin-polarised): from 90 s (bands at 15 k-points) to 3.0 min (bands at 110 k-points) on 16 vCPUs (AMD EPYC), summing to 6.2 min.", "Together these used 28 vCPU-hours."]}}